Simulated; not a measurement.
{"material": "amorphous Si₀.₉Ti₀.₁O₁.₇₁N₀.₁₉ on Si₃Ge", "family": "amorphous insulators on silicon, germanium and other cubic channels", "design": {"channel": "Si3Ge", "host": "Si", "guest": "Ti", "share": 0.1, "nitrogen": 0.1}, "what": "one cell of amorphous Si₀.₉Ti₀.₁O₁.₇₁N₀.₁₉", "formula": "Ti4N8O68Si36", "method": "Quenched from the melt with the learned potential PET-MAD, which also gave the vibrations, and relaxed with its cell in r²SCAN (our DFT code). The gap with vibrations is from one snapshot, so its difference from the gap at rest is noisy. A gap is at Γ. It passes over one filled level for every 20 anions, and up to as many empty ones that are spread over fewer than ten atoms. The optical permittivity is from r²SCAN in VASP.", "check_against_measurements": {"summary": "This method failed its check, against internal photoemission from one group on 12 channels and photoemission from seven groups on silicon. Between channels, a change in the insulator's conduction edge over the channel's valence edge was 0.68 eV off (root mean square), where 0.5 was allowed and predicting no change gives 0.70. A change of insulator was 0.69 eV off for electrons, against 0.64, and 0.87 for holes, against 0.92. Without silica, both were about twice as far off as predicting no change. Against internal photoemission, the conduction edges of insulators other than silica lay 0.5 eV too low on silicon, on average, and 0.5 eV too high on germanium. Barriers for holes were 0.7 eV too high on average, and Al₂O₃'s and HfO₂'s on silicon 0.9 to 2.3 eV too high. Nine of the alloy channels weren't compared, SiGe among them. The channel's gap, which the barrier for electrons subtracts, is unchecked, as are the density, the permittivity and the bonds.", "properties": {}}, "caveats": ["By our own rule, a cell is partly crystallised if its cations' strongest Bragg peak is over half a perfect crystal's. Glassy ones have 0.15 to 0.4 of it, and some lie between.", "The hybrid's gaps of these glasses can miss those of real films by about 2 eV either way. Silica's is 9.9 eV against a measured 8.9 (Afanas'ev and Stesmans, 2000)."], "quench_ps": 14.1, "partly_crystallised": false, "density_g_cm3": 2.256, "optical_permittivity_zz": 2.397, "gap_ev": {"r2scan": 4.098, "hse06": 5.321, "dielectric_dependent_pbe0": 7.734, "dielectric_dependent_pbe0_with_vibrations": 7.986}, "cations": {"Si": {"anions_around": 4.0, "median_bond_angstrom": 1.624}, "Ti": {"anions_around": 4.5, "median_bond_angstrom": 1.896}}, "largest_force_left_ev_angstrom": 0.027, "structure_from_learned_potential": {"lattice_angstrom": [[12.058, 0.0, 0.0], [0.0, 12.058, 0.0], [0.0, 0.0, 12.058]], "sites_fractional": [["N", 0.7121, 0.1911, 0.8178], ["O", 0.2672, 0.044, 0.7102], ["N", 0.6263, 0.2232, 0.3765], ["O", 0.963, 0.8144, 0.2288], ["O", 0.8558, 0.0658, 0.7127], ["O", 0.6434, 0.0293, 0.4197], ["O", 0.2847, 0.3925, 0.5543], ["Si", 0.967, 0.3777, 0.6927], ["O", 0.6422, 0.6908, 0.4318], ["O", 0.5286, 0.6259, 0.2126], ["O", 0.7587, 0.3135, 0.0245], ["N", 0.4314, 0.0881, 0.3275], ["O", 0.3481, 0.1897, 0.5236], ["O", 0.5336, 0.8094, 0.8372], ["Si", 0.3293, 0.4732, 0.069], ["O", 0.3068, 0.6057, 0.0865], ["Si", 0.3812, 0.3183, 0.4985], ["Si", 0.2989, 0.9399, 0.6292], ["O", 0.4104, 0.3178, 0.3645], ["O", 0.181, 0.8865, 0.5898], ["O", 0.8068, 0.5445, 0.0431], ["Si", 0.5623, 0.4529, 0.6266], ["Ti", 0.3032, 0.0957, 0.2296], ["Si", 0.7217, 0.4459, 0.0162], ["Si", 0.7044, 0.7507, 0.327], ["O", 0.8309, 0.4788, 0.2489], ["Si", 0.5019, 0.8761, 0.9511], ["O", 0.9503, 0.9629, 0.3443], ["O", 0.5877, 0.8006, 0.622], ["Si", 0.2677, 0.6847, 0.188], ["Si", 0.0948, 0.2554, 0.8582], ["Si", 0.0209, 0.9344, 0.999], ["O", 0.2168, 0.6196, 0.2965], ["O", 0.1577, 0.7512, 0.1436], ["O", 0.7623, 0.6756, 0.2264], ["O", 0.9276, 0.3376, 0.3789], ["Si", 0.5703, 0.0974, 0.3236], ["O", 0.0276, 0.3622, 0.8121], ["N", 0.5759, 0.9993, 0.9656], ["O", 0.689, 0.4297, 0.8846], ["Si", 0.7865, 0.1818, 0.7004], ["O", 0.8783, 0.2784, 0.6754], ["Si", 0.7967, 0.5238, 0.6019], ["N", 0.6081, 0.8325, 0.2623], ["O", 0.0132, 0.5295, 0.3399], ["Si", 0.6281, 0.6852, 0.5666], ["O", 0.0652, 0.3762, 0.6004], ["O", 0.0566, 0.3138, 0.1984], ["O", 0.9674, 0.8529, 0.5295], ["Si", 0.2757, 0.9747, 0.9914], ["Si", 0.8399, 0.5845, 0.1667], ["Si", 0.0258, 0.7406, 0.1306], ["Si", 0.0547, 0.9308, 0.5941], ["O", 0.0521, 0.7301, 0.3928], ["O", 0.6015, 0.0657, 0.1972], ["O", 0.3707, 0.7653, 0.2201], ["O", 0.6973, 0.4368, 0.6269], ["Si", 0.5456, 0.3396, 0.3888], ["O", 0.0024, 0.9981, 0.1196], ["O", 0.2173, 0.2472, 0.8001], ["Si", 0.9623, 0.0803, 0.4228], ["Si", 0.7071, 0.1415, 0.4649], ["O", 0.7939, 0.9463, 0.1664], ["O", 0.9685, 0.6226, 0.1443], ["O", 0.5427, 0.5846, 0.5981], ["O", 0.0353, 0.05, 0.5302], ["Si", 0.9494, 0.8181, 0.4001], ["Si", 0.3438, 0.0848, 0.4384], ["O", 0.292, 0.0907, 0.9258], ["O", 0.3719, 0.4315, 0.9492], ["O", 0.989, 0.8046, 0.0191], ["O", 0.9339, 0.9827, 0.9107], ["O", 0.5494, 0.9985, 0.7331], ["Ti", 0.4501, 0.3347, 0.857], ["O", 0.5852, 0.4397, 0.3093], ["Si", 0.1592, 0.4161, 0.5142], ["O", 0.8353, 0.512, 0.4722], ["Si", 0.9177, 0.9413, 0.2062], ["N", 0.5404, 0.8147, 0.0694], ["O", 0.1439, 0.3423, 0.4013], ["Ti", 0.5685, 0.1035, 0.8514], ["O", 0.365, 0.8881, 0.9446], ["O", 0.1483, 0.9406, 0.9634], ["O", 0.8396, 0.1244, 0.4412], ["O", 0.0322, 0.1453, 0.816], ["O", 0.2471, 0.215, 0.1572], ["Si", 0.8971, 0.4665, 0.3641], ["O", 0.4174, 0.4413, 0.1655], ["N", 0.5496, 0.2562, 0.9367], ["Si", 0.2976, 0.1377, 0.8001], ["O", 0.3588, 0.9785, 0.516], ["Si", 0.043, 0.2906, 0.3286], ["O", 0.2306, 0.0767, 0.3612], ["O", 0.421, 0.1883, 0.7861], ["O", 0.7029, 0.1723, 0.5945], ["O", 0.1027, 0.2575, 0.9913], ["O", 0.8189, 0.7975, 0.3869], ["Si", 0.5177, 0.8678, 0.7165], ["Si", 0.6835, 0.2916, 0.9097], ["Si", 0.1118, 0.61, 0.3802], ["Si", 0.1548, 0.2992, 0.108], ["O", 0.7498, 0.6485, 0.6168], ["Si", 0.5067, 0.7575, 0.192], ["O", 0.0277, 0.943, 0.7236], ["N", 0.5124, 0.3675, 0.5266], ["O", 0.6165, 0.4688, 0.0937], ["O", 0.2091, 0.4192, 0.0918], ["O", 0.1533, 0.5499, 0.4933], ["O", 0.9014, 0.4944, 0.6811], ["Ti", 0.6387, 0.9365, 0.1306], ["Si", 0.5366, 0.4943, 0.1962], ["O", 0.2917, 0.9899, 0.1238], ["O", 0.0297, 0.1584, 0.3411], ["Si", 0.9597, 0.0365, 0.7905], ["O", 0.5027, 0.4156, 0.741], ["O", 0.3847, 0.8567, 0.6866]]}, "structure_after_r2scan": {"lattice_angstrom": [[11.981, 0.03, -0.005], [0.03, 12.555, -0.108], [-0.005, -0.108, 11.757]], "sites_fractional": [["N", 0.7204, 0.18, 0.8391], ["O", 0.2748, 0.0418, 0.7076], ["N", 0.6278, 0.2337, 0.3768], ["O", 0.9772, 0.8346, 0.2517], ["O", 0.8545, 0.0694, 0.7038], ["O", 0.6476, 0.0498, 0.4302], ["O", 0.2811, 0.3836, 0.5579], ["Si", 0.9637, 0.3708, 0.6993], ["O", 0.6416, 0.6824, 0.4384], ["O", 0.5242, 0.627, 0.2121], ["O", 0.7545, 0.3184, 0.0459], ["N", 0.4408, 0.0986, 0.3214], ["O", 0.3682, 0.1966, 0.5294], ["O", 0.5283, 0.8142, 0.8416], ["Si", 0.325, 0.4729, 0.0626], ["O", 0.2994, 0.601, 0.0798], ["Si", 0.3849, 0.3219, 0.499], ["Si", 0.3095, 0.9466, 0.6188], ["O", 0.4097, 0.3202, 0.3603], ["O", 0.1915, 0.9027, 0.5677], ["O", 0.8143, 0.541, 0.0396], ["Si", 0.5691, 0.4542, 0.6287], ["Ti", 0.3061, 0.1083, 0.2301], ["Si", 0.7273, 0.4449, 0.0168], ["Si", 0.6978, 0.7439, 0.3315], ["O", 0.8252, 0.4907, 0.2502], ["Si", 0.4919, 0.8797, 0.9567], ["O", 0.8944, 0.0007, 0.3317], ["O", 0.5974, 0.7939, 0.6305], ["Si", 0.2648, 0.6767, 0.1877], ["Si", 0.0969, 0.2451, 0.8542], ["Si", 0.0113, 0.9365, 0.9977], ["O", 0.2199, 0.6092, 0.2966], ["O", 0.1552, 0.7464, 0.1507], ["O", 0.7467, 0.6749, 0.2207], ["O", 0.9195, 0.338, 0.3687], ["Si", 0.5806, 0.1083, 0.324], ["O", 0.0307, 0.3517, 0.8172], ["N", 0.5639, 0.9992, 0.9726], ["O", 0.7054, 0.4126, 0.8828], ["Si", 0.7843, 0.1817, 0.7114], ["O", 0.8715, 0.2782, 0.6879], ["Si", 0.8065, 0.5223, 0.6029], ["N", 0.6005, 0.8263, 0.2727], ["O", 0.0247, 0.5045, 0.3174], ["Si", 0.6338, 0.6789, 0.5775], ["O", 0.0588, 0.3648, 0.6008], ["O", 0.055, 0.3107, 0.1908], ["O", 0.9868, 0.8584, 0.4993], ["Si", 0.2677, 0.9797, 0.9941], ["Si", 0.8332, 0.5906, 0.166], ["Si", 0.0234, 0.7515, 0.1408], ["Si", 0.0626, 0.9411, 0.5717], ["O", 0.0365, 0.6924, 0.3916], ["O", 0.625, 0.0604, 0.2043], ["O", 0.3643, 0.7574, 0.223], ["O", 0.7043, 0.4395, 0.6139], ["Si", 0.5453, 0.3462, 0.3826], ["O", 0.9833, 0.0011, 0.1173], ["O", 0.2187, 0.2367, 0.7915], ["Si", 0.9458, 0.0937, 0.4147], ["Si", 0.7045, 0.1614, 0.4768], ["O", 0.7892, 0.9074, 0.1506], ["O", 0.9565, 0.6445, 0.1579], ["O", 0.5495, 0.5836, 0.6147], ["O", 0.0297, 0.0527, 0.5128], ["Si", 0.9508, 0.7899, 0.3912], ["Si", 0.3592, 0.0968, 0.4399], ["O", 0.2885, 0.0894, 0.9273], ["O", 0.3683, 0.4265, 0.9414], ["O", 0.985, 0.8126, 0.029], ["O", 0.9307, 0.9744, 0.8972], ["O", 0.5572, 0.9935, 0.7366], ["Ti", 0.4535, 0.3281, 0.8566], ["O", 0.5848, 0.4413, 0.3013], ["Si", 0.1547, 0.4029, 0.5153], ["O", 0.8584, 0.5169, 0.4741], ["Si", 0.9016, 0.9472, 0.2085], ["N", 0.53, 0.8176, 0.0751], ["O", 0.1404, 0.3314, 0.3997], ["Ti", 0.5703, 0.0971, 0.8578], ["O", 0.3551, 0.8923, 0.9474], ["O", 0.1404, 0.9452, 0.9659], ["O", 0.8396, 0.1563, 0.464], ["O", 0.0317, 0.1384, 0.8148], ["O", 0.2564, 0.2252, 0.1578], ["Si", 0.9023, 0.4639, 0.3571], ["O", 0.4165, 0.4479, 0.1602], ["N", 0.551, 0.2587, 0.944], ["Si", 0.3016, 0.1337, 0.7997], ["O", 0.3777, 0.9918, 0.5125], ["Si", 0.0369, 0.2881, 0.3228], ["O", 0.2404, 0.0943, 0.3679], ["O", 0.4267, 0.1809, 0.7913], ["O", 0.6892, 0.1855, 0.6112], ["O", 0.1118, 0.2477, 0.9892], ["O", 0.8181, 0.7843, 0.3877], ["Si", 0.5224, 0.868, 0.7174], ["Si", 0.6886, 0.2847, 0.9244], ["Si", 0.1122, 0.5858, 0.3744], ["Si", 0.1592, 0.2999, 0.1055], ["O", 0.7585, 0.6424, 0.6229], ["Si", 0.5005, 0.7543, 0.1961], ["O", 0.0295, 0.9483, 0.704], ["N", 0.5119, 0.3803, 0.5224], ["O", 0.6164, 0.4835, 0.0827], ["O", 0.2066, 0.4177, 0.0882], ["O", 0.147, 0.5308, 0.4924], ["O", 0.9039, 0.4868, 0.6907], ["Ti", 0.6347, 0.9263, 0.1423], ["Si", 0.5356, 0.5006, 0.1902], ["O", 0.2832, 0.9993, 0.1296], ["O", 0.022, 0.1622, 0.3327], ["Si", 0.9599, 0.0344, 0.7795], ["O", 0.516, 0.4072, 0.7442], ["O", 0.3914, 0.861, 0.6752]]}, "run_times": ["r²SCAN and HSE06 on the channel's crystal in our DFT code (8 atoms): 120 s on 16 vCPUs (Intel Xeon).", "melt, quench and vibrations of the glass with PET-MAD, 6 runs (116 atoms): 2,760 to 3,113 s each on 4 vCPUs (AMD EPYC).", "r²SCAN relaxation of the glass in our DFT code, 6 runs (116 atoms): 142 to 260 s each on 16 vCPUs (AMD EPYC).", "levels of the glass in our DFT code, once with HSE06 and twice with dielectric-dependent PBE0, 6 runs (116 atoms): 180 to 379 s each on 16 vCPUs (AMD EPYC, Intel Xeon).", "melt and quench of the insulator on the channel with PET-MAD, 10 runs (237 atoms): 1,111 to 1,862 s each on 16 vCPUs (AMD EPYC).", "r²SCAN relaxation of the stack in our DFT code, 10 runs (237 atoms): 158 to 699 s each on 16 vCPUs (AMD EPYC, Intel Xeon)."]}